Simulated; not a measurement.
{"formula": "La3Ru2Al3", "space_group": "C2/m", "property": "Bader charges", "method": {"name": "r²SCAN, with Bader's analysis of the density", "program": "our DFT code", "known_error": "In our tests on over 100 crystals, our DFT code's and VASP's mean charges of an element differed by 0.01 e in the median, and by about 0.3 e at most, in perchlorates, where our DFT code's match a calculation with all the electrons."}, "notes": ["Sites are numbered by element in the order of the structure's list, and are given only where an element's atoms differ by 0.05 e or more.", "A Bader charge is not an oxidation state: in a salt it's usually smaller, and in an alloy it also counts how the atoms share the space.", "Our own script averages the atoms' charges, and gives any maximum of the density on a bond between two like atoms of a non-metal or metalloid to those atoms.", "Electrons between the atoms, as in an electride, count as an atom's unless the density has a maximum there."], "values": {"mean_charges_e": {"La": 1.19, "Ru": -1.99, "Al": 0.13}, "charges_of_unlike_sites_e": {"La1": 1.26, "La2": 1.16, "Al1": -1.13, "Al2": 0.77}, "mean_basin_volumes_Å3": {"La": 23.8, "Ru": 26.6, "Al": 22.2}}, "structure": {"cell": {"a": 16.12, "b": 4.687, "c": 5.104, "beta": 97.93}, "sites": [["La", "2a", 0, 0, 0], ["La", "4i", 0.1637, 0, 0.5605], ["Ru", "4i", 0.2053, 0, 0.0926], ["Al", "2d", 0, 0.5, 0.5], ["Al", "4i", 0.3556, 0, 0.9621]], "relaxed_in": "r²SCAN", "starting_structure": "a calculated one from the Open Quantum Materials Database"}, "ground_state": {"method": "r²SCAN", "program": "our DFT code", "energy_above_hull_meV_per_atom": 75, "magnetic_order": "none"}, "run_times": {"this_property": ["Our DFT code, r²SCAN single point with Bader charges (8 atoms, 540 k-points): 13 s on 16 vCPUs (AMD EPYC)."]}}